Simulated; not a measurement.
{"formula": "C10H10Cl6CoN2", "space_group": "P-1", "property": "effective masses", "method": {"name": "r²SCAN+rVV10 without spin–orbit coupling or phonons, as the bare bands' conductivity masses, averaged over each edge's carriers at 300 K", "program": "The DFT code and BoltzTraP2 26.3.1"}, "notes": ["A carrier's mass is the harmonic mean over directions.", "The distance to the next band is the least at one k-point, among the states within 0.1 eV of the edge.", "A density-of-states mass is that of one band with both spins which would hold as many carriers.", "The moments are held in their order, which a real crystal may have lost at 300 K. Another order, even of nearly the same energy, can halve or double a heavy mass.", "Values are capped at 50 mₑ. A heavier mass is only rough, and the interpolation's noise can make it far too light.", "Coordinates of k are in the reciprocal axes of the conventional cell.", "The remaining notes are on the crystal's structure and ground state.", "Without a U, the gap in r²SCAN+rVV10 of a compound with moments on an open d shell can be several times too narrow.", "r²SCAN+rVV10 can choose the wrong magnetic order, or give one to a crystal that really has none."], "caution": "Some of these results are doubtful; see the notes after them.", "values": {"electron_mass_mₑ": 17, "electron_masses_by_direction_mₑ": {"at 8° from the normal to the ac plane": 9.2, "at 8° from a": 15, "normal to the ab plane": "over 50"}, "electron_density_of_states_mass_mₑ": 9.5, "effective_density_of_conduction_states_at_300_K_per_cm3": 7.3e+20, "conduction_bottom_at": "Γ", "distance_to_the_next_conduction_band_of_its_spin_eV": 0.07, "distance_to_the_conduction_bottom_of_the_other_spin_eV": 0.02, "hole_mass_mₑ": "over 50", "hole_masses_by_direction_mₑ": {"at 2° from a": "over 50", "at 19° from the normal to the ab plane": "over 50", "at 21° from the normal to the ac plane": "over 50"}, "hole_density_of_states_mass_mₑ": 16, "effective_density_of_valence_states_at_300_K_per_cm3": 1.6e+21, "valence_top_at": "zone-boundary point k = (0, 0.5, 0)", "distance_to_the_next_valence_band_of_its_spin_eV": 0.0, "distance_to_the_valence_top_of_the_other_spin_eV": 0.91}, "structure": {"cell": {"a": 6.677, "b": 8.076, "c": 14.606, "alpha": 91.11, "beta": 93.08, "gamma": 99.84}, "sites": [["N", "2i", 0.094, 0.1144, 0.392], ["N", "2i", 0.2441, 0.524, 0.861], ["H", "2i", 0.0462, 0.5436, 0.0926], ["H", "2i", 0.1275, 0.6222, 0.4336], ["H", "2i", 0.1441, 0.8641, 0.7008], ["H", "2i", 0.1511, 0.0392, 0.346], ["H", "2i", 0.1926, 0.2651, 0.606], ["H", "2i", 0.214, 0.9838, 0.908], ["H", "2i", 0.252, 0.3998, 0.8488], ["H", "2i", 0.3306, 0.0952, 0.4858], ["H", "2i", 0.4699, 0.4043, 0.1869], ["H", "2i", 0.5189, 0.9047, 0.8406], ["Co", "2i", 0.2863, 0.7434, 0.2406], ["C", "2i", 0.0621, 0.6955, 0.4836], ["C", "2i", 0.0631, 0.7266, 0.9142], ["C", "2i", 0.0763, 0.8278, 0.633], ["C", "2i", 0.0746, 0.5603, 0.8957], ["C", "2i", 0.1159, 0.2428, 0.5386], ["C", "2i", 0.1556, 0.7285, 0.5709], ["C", "2i", 0.1938, 0.1481, 0.4742], ["C", "2i", 0.2228, 0.853, 0.8947], ["C", "2i", 0.393, 0.8086, 0.8569], ["C", "2i", 0.4022, 0.641, 0.8412], ["Cl", "2i", 0.0098, 0.156, 0.7803], ["Cl", "2i", 0.1515, 0.2282, 0.0383], ["Cl", "2i", 0.2208, 0.4792, 0.2922], ["Cl", "2i", 0.366, 0.644, 0.6042], ["Cl", "2i", 0.4362, 0.7367, 0.1065], ["Cl", "2i", 0.467, 0.9164, 0.3495]], "relaxed_in": "r²SCAN+rVV10", "starting_structure": "a measured one from the Crystallography Open Database"}, "ground_state": {"method": "r²SCAN+rVV10", "program": "dft", "energy_above_hull_meV_per_atom": 207, "magnetic_order": "ferromagnetic", "kind_of_order_is_decided_in_this_method": false}, "notes_on_the_results": {"notes": ["Electrons, whose edge lies at Γ: 9.17 mₑ at 8° from the normal to the ac plane, 15.4 at 8° from a and 6900 normal to the ab plane, with a harmonic mean of 17.2. Their density-of-states mass, that of one band with both spins which would hold as many carriers as all their valleys do, is 9.49 mₑ. At the edge's own wavevector, the next band of its spin lies 0.18 eV higher. Among the states within 0.1 eV of the edge, that vertical distance falls to about 0.07 eV. The other spin's edge lies about 0.02 eV higher.", "The valence band comes within 0.02 eV of its top at Γ too.", "Holes, whose edge lies at the zone-boundary point k = (0, 0.5, 0): 79 mₑ at 2° from a, 380 at 19° from the normal to the ab plane and 650 at 21° from the normal to the ac plane, with a harmonic mean of 180. Their band comes within 0.02 eV of that edge at Γ, where the gap counts as direct. Their density-of-states mass, that of one band with both spins which would hold as many carriers as all their valleys do, is 16.1 mₑ. At the edge's own wavevector, the next band of its spin lies 0.01 eV lower. Among the states within 0.1 eV of the edge, that vertical distance falls to zero. The other spin's edge lies about 0.91 eV lower.", "HSE06 puts a band edge in another valley, so the masses may differ from these.", "The gap of these bands, 1.63 eV, is well under HSE06's, 3.44, but HSE06 can overstate the gaps of such compounds, so either may be the nearer.", "The remaining notes are on the crystal's structure and ground state.", "The magnetic order is undecided, since the lowest states are too close to rank with confidence."], "on_the_method": {"known_error": "We have no test on magnets or on crystals of molecules or on bands as narrow as its electrons' and holes', whose masses depend strongly on the functional, and whose real carriers often hop as small polarons."}}, "run_times": {"this_property": ["r²SCAN+rVV10 single point with band energies, 5 runs (58 atoms, 60 k-points, spin-polarised): from 57 s (bands at 1 k-point) to 5.8 min (bands at 320 k-points) on 16 vCPUs (Intel Xeon), summing to 18 min.", "BoltzTraP2, band interpolation and Boltzmann transport (58 atoms, 12 bands, 215 irreducible k-points): 4 s on 4 vCPUs (AMD EPYC).", "Together these used 4.7 vCPU-hours."]}}